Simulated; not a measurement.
{"formula": "BaAu11Ga", "space_group": "C2/m", "property": "optical response and colour of a metal", "method": {"name": "r²SCAN", "program": "dft", "known_error": "In our tests on 21 metals, its reflectance near 633 nm missed the measured one by 4 percentage points in the median, but by 19 to 28 in copper, TiN and AuAl₂, and in an earlier test by 38 in VN."}, "notes": ["The spectrum is that of independent particles, without local fields or spin–orbit coupling. The free electrons' damping isn't calculated, but taken as 0.1 eV. The transitions between bands are smeared by 0.1 eV, and their lifetimes, which would smooth peaks and dips, are left out.", "A reflectance is a flat surface's at normal incidence, and the colour is that of its mirror reflection in daylight. They and ε are means over polarisations. The film is free-standing and has that mean ε, and the sunlight is AM1.5G. The sphere is far smaller than the wavelength, and a value for a range is a mean over photon energy.", "r²SCAN puts the filled d bands of Au too high, so any transitions from them begin too low, in a true metal by some tenths of an eV.", "The lowest plasmon is taken as the first energy at which ε₁ rises through zero with an ε₂ under 2, or under 5 if that zero is sharp."], "structure": {"cell": {"a": 5.52, "b": 13.113, "c": 7.301, "beta": 105.01}, "sites": [["Ba", "2a", 0, 0, 0], ["Au", "2c", 0, 0, 0.5], ["Au", "4e", 0.25, 0.25, 0], ["Au", "8j", 0.0712, 0.3914, 0.23], ["Au", "8j", 0.1251, 0.1826, 0.3489], ["Ga", "2d", 0, 0.5, 0.5]], "relaxed_in": "r²SCAN", "starting_structure": "a calculated one from the Alexandria database"}, "values": {"unscreened_plasma_energy_of_free_electrons_eV": 4.58, "least_unscreened_plasma_energy_over_polarisations_eV": 4.09, "polarisation_of_plasmon_and_onset": "in the direction in which the crystal conducts best", "lowest_plasmon_eV": null, "interband_onset_eV": null, "reflectance_percent": {"450 nm": 48, "550 nm": 61, "633 nm": 69, "650 nm": 70}, "permittivity_at_633_nm": {"ε1": -12, "ε2": 13}, "interband_ε2": {"0.5 eV": 92, "0.75 eV": 67, "1 eV": 50, "1.25 eV": 35, "1.5 eV": 21, "2 eV": 12, "3 eV": 8.9, "5 eV": 5.2}, "plasmonic_quality_−ε1/ε2_at_633_nm": 0.89, "colour_CIELAB": {"L*": 83, "a*": 3, "b*": 13, "C*": 13}, "sunlight_absorbed_by_an_opaque_piece_percent": 32, "daylight_through_a_10_nm_film_percent": 36, "width_of_hyperbolic_range_eV": 0.0, "absorption_of_a_small_sphere_in_water_um2_per_um3": {"400 to 700 nm": 25, "700 to 1350 nm": 3.7}, "mean_interband_ε2_from_800_to_2500_nm": 50}, "ground_state": {"method": "r²SCAN", "program": "dft", "energy_above_hull_meV_per_atom": 19, "magnetic_order": "none"}, "notes_on_the_results": {"notes": ["The free electrons' plasma energy is 4.58 eV (5.2 at 37° from a, 4.4 along b and 4.1 at 52° from c). The plasmon is given for light polarised in the direction in which the crystal conducts best. That polarisation's ε₁ first rises through zero at 5.82 eV, but with an ε₂ of 4.2 that is too damped to count as a plasmon. With such a loss a zero counts only if its width is under a fifth of its energy, and this one's width is more than that energy. That polarisation has no plasmon up to 21 eV.", "For light polarised in the direction in which the crystal conducts best, the ε₂ of the transitions between bands is already over 1 at 0.3 eV, the lowest energy that is looked at, so no onset is given.", "At 633 nm, depending on the polarisation, the reflectance runs from 67 to 70%, a contrast of 3 points.", "The absorption of a small sphere of it in water has no strong, clear peak between 0.5 and 5 eV, but rises to 80 μm² per μm³ by 5 eV. The sphere's plasmon needs ε₁ near −3.5 and a small ε₂.", "From 5.71 eV to 6.28 eV, ε₁ is negative for one polarisation and positive for another. But to count as hyperbolic it has to be larger in size than ε₂ in both, and no such range is 0.05 eV wide. Within that stretch it comes nearest at 5.94 eV, where ε is −0.28 + 4.0i nearly perpendicular to the bc plane and 0.29 + 4.1i at 7° from c."]}, "run_times": {"this_property": ["r²SCAN single point with independent-particle optics (13 atoms, 240 k-points, 196 bands, k·p interpolation between the k-points): 86 s on 16 vCPUs (AMD EPYC)."]}}